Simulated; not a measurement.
{"formula": "Bi12GeO20", "space_group": "I23", "property": "an insulator's onset of absorption, refractive index and limiting solar efficiency", "method": {"name": "an absorption spectrum, starting from the crystal as relaxed in r²SCAN", "program": "dft", "settings": {"gap": "G0W0", "wavelength": 589, "thickness": 500}, "run_in": "r²SCAN", "by_quantity": ["optical gap: r²SCAN with independent particles and G₀W₀'s gap, where absorption reaches 1 per μm; by direct transitions alone, 0.35 eV above the indirect gap", "band gap: G₀W₀ from r²SCAN", "birefringence: r²SCAN with independent particles and G₀W₀'s gap, at 589 nm; in size", "birefringence: r²SCAN with independent particles and G₀W₀'s gap, at long wavelengths; in size", "electronic permittivity: r²SCAN with independent particles and G₀W₀'s gap", "refractive index: r²SCAN with independent particles and G₀W₀'s gap, at 589 nm", "refractive index: r²SCAN with independent particles and G₀W₀'s gap, at long wavelengths"], "in_general": "Direct transitions are summed as independent particles, usually on r²SCAN's bands, and all are moved by one shift, to the chosen method's least direct gap. Excitons, local fields, phonons and spin–orbit coupling are left out. Abbe numbers are typically a quarter too high, and absorption near the edge is often only half the measured. The DFT code gives the shifted dielectric function and the gap's transitions, from few k-points, since it interpolates by k·p theory. Our own scripts work out the absorption, indices, Kane energy and a film's limiting efficiency under NREL's ASTM G173 spectrum.", "caveats": ["A shift to G₀W₀'s gap, with no excitons to draw the absorption back down, tends to make the index and its dispersion too low, most where the gap is wide."]}, "notes": ["With Bi, spin–orbit coupling could lower the edge by anything from almost nothing to about 1.2 eV, depending on which states form it, and any change that the coupling has been found to make in this crystal's gap is a guide to how much. If p, d or f levels of Bi form a band edge, spin–orbit coupling mixes them, which can brighten a weak or forbidden transition, though not one that parity forbids.", "A shift to G₀W₀'s gap, with no excitons to draw the absorption back down, tends to make the index and its dispersion too low, most where the gap is wide. Our tests of the index and the Abbe number were with HSE06's gap."], "structure": {"cell": {"a": 10.191}, "sites": [["Bi", "24f", 0.0165, 0.1762, 0.6813], ["Ge", "2a", 0, 0, 0], ["O", "8c", 0.1003, 0.1003, 0.1003], ["O", "8c", 0.3049, 0.3049, 0.3049], ["O", "24f", 0.0127, 0.3663, 0.2515]], "relaxed_in": "r²SCAN", "starting_structure": "a measured one from the Crystallography Open Database"}, "values": {"photon_energy_at_which_absorption_reaches_1_per_μm_in_eV": "4.18 (by direct transitions alone, 0.35 eV above the indirect gap)", "height_of_the_onset_of_absorption_above_the_band_gap_in_eV": 0.35, "Kane_energy_of_the_transition_across_the_least_direct_gap_in_eV": 0.41, "spread_of_the_onset_of_absorption_between_polarisations_in_eV": 0, "absorption_coefficient_at_589_nm_in_per_μm": 0, "limiting_solar_efficiency_of_a_film_500_nm_thick_in_%": 0.0, "refractive_index_at_589_nm": 2.38, "refractive_index_at_589_nm_if_that_lies_below_the_direct_gap": 2.38, "long-wave_refractive_index_by_independent_particles": 2.3, "electronic_permittivity_by_independent_particles": 5.28, "birefringence_at_589_nm": 0, "birefringence_at_589_nm_if_that_lies_below_the_direct_gap": 0, "long-wave_birefringence_by_independent_particles": 0, "Abbe_number": 20.6, "band_gap_by_G₀W₀_to_which_the_spectrum_is_moved_in_eV": 3.83}, "notes_on_the_results": {"notes": ["Optical spectrum by independent particles, in the DFT code with r²SCAN, without excitons, local fields, phonons or spin–orbit coupling. Every transition is moved up by 0.89 eV, which makes the least direct gap the same as in G₀W₀ from r²SCAN, 4.17 eV. The band gap in G₀W₀ from r²SCAN is 3.83 eV, and without phonons nothing is absorbed between the two.", "The transition across r²SCAN's least direct gap, at a point near k = (0.6, 0, 0), is weak: its Kane energy 2|p|²/m is 0.41 eV, as a mean over polarisations. That is summed over the 2 transitions within about 0.03 eV of the lowest. The first one at that point whose mean Kane energy is 1 eV or more lies 1.08 eV higher.", "Averaged over polarisations, absorption reaches 1 per μm (10⁴ cm⁻¹) at 4.18 eV, which is 0.35 eV above the band gap of 3.83 eV, and 10 per μm at 4.33 eV. At 589 nm (2.10 eV) there is none.", "Up to 11 eV, the mean ε₂ has a peak of 8.7 at 6.6 eV.", "With the ions held, the mean permittivity is 5.28 in the static limit, for a long-wave index of 2.30. At 589 nm the refractive index is 2.38. The index rises by 0.0674 from 656 to 486 nm, for an Abbe number of 20.6.", "So wide a gap takes little sunlight: a film 500 nm thick would have a limiting efficiency of 0.0%."]}, "run_times": {"this_calculation": ["G₀W₀@r²SCAN quasiparticle energies with their ground state, 4 runs (33 atoms): from 2.9 min (1 k-point, 1,498 bands, 105 eV screening cutoff) to 14 min (16 k-points, 1,359 bands, 100 eV screening cutoff) on 16 vCPUs (AMD EPYC), summing to 34 min.", "G₀W₀@r²SCAN quasiparticle energies with their ground state (33 atoms, 1 k-point, 1,359 bands, 100 eV screening cutoff): 2.8 min on 4 vCPUs (AMD EPYC).", "G₀W₀@r²SCAN quasiparticle energies with their ground state (33 atoms, 1 k-point, 5,243 bands, 260 eV screening cutoff): 9.6 min on 60 vCPUs (Intel Xeon).", "r²SCAN single point with band energies (33 atoms, 3×3×3 k-mesh, bands at 1 k-point): 31 s on 4 vCPUs (AMD EPYC).", "r²SCAN single point with independent-particle optics, 2 runs (33 atoms, 32 k-points): 55 s (1 k-point for the optics, 55 empty bands) and 8.2 min (108 empty bands) on 4 vCPUs (AMD EPYC).", "Together these used 20 vCPU-hours."]}}